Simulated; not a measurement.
{"formula": "NiSbF", "space_group": "Pmn2_1", "property": "Mössbauer parameters", "of": {"nucleus": "121Sb"}, "method": {"name": "r²SCAN", "program": "dft", "known_error": "In our tests its isomer shifts missed 16 measured ones by 0.5 mm/s on average, and its quadrupole couplings missed 83 measured ones of various elements, three of them Sb's, by 10% in the median."}, "notes": ["The parameters are for atoms at rest. Velocities are for the γ ray of 37.13 keV. The coupling is eQVzz, for the ground level's tabulated quadrupole moment Q of −543 mb (Stone, IAEA, INDC(NDS)-0833, 2021).", "The hyperfine field rests on the calculated magnetic order, leaves out its orbital and dipolar parts, and isn't given as a value. At Sb in Pd₂MnSb it was 15% too large (Phys. Rev. C 13, OSTI 7362589).", "The isomer shift is against InSb, from the density at the nucleus by a straight line that is fitted to the measured shifts of 16 sites. In our tests that line put InSb itself at +0.47 mm/s, and not at zero. How well it ranks similar crystals hasn't been tested.", "Spin–orbit coupling is left out, which can move the gradients at and beside Sb. In our tests it moved some heavy elements' by next to nothing, and Bi's in Bi₂Se₃ by over half.", "The gradients are those of the magnetic state, whose order, uneven filling of the orbitals or slight distortion can give a site a gradient or an asymmetry that the structure's symmetry forbids.", "The remaining notes are on the crystal's structure and ground state.", "Without a U, r²SCAN can turn an insulating oxide or halide with moments into a metal.", "r²SCAN can give a metal moments that are too large, or that the real one lacks, and can choose the wrong order."], "caution": "The crystal's structure or ground state is in some doubt; see the notes after the results.", "values": {"sites": {"Sb": {"isomer_shift_mm_per_s": -1.75, "quadrupole_coupling_mm_per_s": 14.46, "Vzz_1e21_V_per_m2": -33.0, "asymmetry": 0.42, "Vzz_axis": "at 15° to its shortest bond (to Ni)", "contact_hyperfine_field_T": null}}}, "structure": {"cell": {"a": 3.547, "b": 6.05, "c": 4.73}, "sites": [["Ni", "2a", 0, 0.1865, 0], ["Sb", "2a", 0, 0.5724, 0.2392], ["F", "2a", 0, -0.054, 0.7081]], "relaxed_in": "r²SCAN", "starting_structure": "a calculated one from the Open Quantum Materials Database"}, "ground_state": {"method": "r²SCAN", "program": "dft", "energy_above_hull_meV_per_atom": 446, "magnetic_order": "antiferromagnetic"}, "notes_on_the_results": {"notes": ["At Sb the calculation gives a contact hyperfine field of size 71.7 T.", "By Löwdin's projections, Sb's valence shell holds 1.76 s and 3.33 p electrons, of which the p orbital along the axis of Vzz holds 1.33 electrons, and the two across it 1.00 each on average. These counts move charge from anions to cations, so they compare only between sites with like neighbours, and to about 0.03 electron. In our tests such counts followed large changes of a gradient, but not always those of about 10%. In a few test crystals an s electron was worth about −19 mm/s of shift, and a p electron +1.", "The remaining notes are on the crystal's structure and ground state.", "The crystal's relaxation moved far from the starting structure."]}, "run_times": {"this_property": ["r²SCAN single point with electric field gradients, 2 runs (6 atoms, spin-polarised): 1.9 min (1,820 k-points) and 4.6 min (3,900 k-points) on 16 vCPUs (AMD EPYC).", "r²SCAN single point (6 atoms, 840 k-points, spin-polarised): 1.9 min on 16 vCPUs (Intel Xeon).", "Together these used 2.3 vCPU-hours."]}}